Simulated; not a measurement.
{"fragment": "SiH2I2", "formula": "SiH2I2", "covered_by": "F*, 24 in the cell, or 15.2 a nm²", "face": "MnP-type RhSi(011)", "about": "Part of a network of reactions for the thermal atomic layer deposition of RhSi on itself. The slab was cut from the crystal at rev-vdW-DF2's lattice (a = 5.570, b = 3.107, c = 6.393 Å), and is 7.0 Å thick, with its lowest 50% of atoms held and Si outermost. In rev-vdW-DF2 it had the lowest surface energy of 38 endings of 9 low-index faces that aren't polar, each in its smallest cell, at chemical potentials midway between those of the film's equilibria with its two neighbouring solids. In rev-vdW-DF2's tests of this slab with Cl, CO and an adatom, a finer k-mesh than the energies' moved an energy of adsorption by up to 0.02 eV (1.2%), and more held layers by 0.05 eV (3.8%), where the percentages are of those energies' mean size. The film is taken to be this form of the crystal, though it may grow in another, or be amorphous.", "method": "Plane-wave PAW DFT in our DFT code. rev-vdW-DF2 made the structures and vibrations, from starts that learned potentials proposed, and r²SCAN+rVV10, optB88-vdW and RPBE are single points on those structures. optB88-vdW is close kin to rev-vdW-DF2, so their agreement shows little. RPBE has no dispersion, so it binds large fragments too weakly, to the slab and to each other. A star marks what is adsorbed. Energies are electronic, with no zero-point energy unless they say so. PET-MAD ran with D3 dispersion. The slab is Rh48Si48, with its lowest 48 atoms held, in a cell of 1.58 nm² by 25 Å, with a dipole correction. Its k-mesh is 2×2 shifted for structures and 2×2 shifted for energies, which are extrapolated from a Gaussian smearing of 0.2 eV. Each energy had a search for lower electronic states. rev-vdW-DF2's also tested for a magnet, and the other methods have spin only where it found one. In a bond or a structure the slab's atoms are marked (s) and the layer's (l), and z is from the slab's highest atom under the layer alone. Atoms count as bonded within 1.22 times the sum of their covalent radii plus 0.1 Å, and hollows of different stacking aren't told apart. Wavenumbers are with the slab held still, so by the reduced mass the stretch of a bond to one of its atoms is too low, by up to about half where that atom is much the lighter. The layer is held still too, so the stretch of a heavy atom's bond to one of its light atoms can be several times too low. The layer's copies are spectators, and whatever the equation names is added to them. Every structure has that same count, which stay whole on the slab but are arranged anew, and its energy is taken against the layer alone, as its own search arranged it, which needn't be the lowest way. What is added can squeeze the spectators into the rest of a small cell, which can cost more than on a wide face at this coverage. Only a metal atom that is added, bare or in a complex, may bond to spectators, and not if one of its ligands is their like. Any other bond to one counts as another species, and so as another step. Whether such a layer would form, or last at a process's temperature, isn't tested here.", "the_layer_alone_in_rev-vdW-DF2": {"copies_by_their_bonds": {"F to 1 Si": 16, "F to 1 Rh and 1 Si": 4, "F to 2 Rh and 1 Si": 4}, "copies_under_a_slab_atom": 4, "it_rebuilds_the_face": "It moves atoms of the slab by up to about 1.7 Å."}, "known_errors": ["Against 9 binding energies of H, O and small molecules on Ru, Rh and Ir, derived from measurements, the mean absolute error was 0.33 eV (29% of the mean size) in rev-vdW-DF2, 0.49 (43%) in r²SCAN+rVV10, 0.33 (29%) in optB88-vdW and 0.29 (25%) in RPBE. In rev-vdW-DF2, all of them were too strong. RPBE's error is mostly that of NH₃ and two alkanes, which it binds too weakly or not at all. In rev-vdW-DF2, 7 differences between them of over 0.2 eV (0.61 on average) were 25% off, and 100% had the right sign. So rev-vdW-DF2 missed our pass mark (0.2 eV and 25%, with differences under 50% off and 85% right in sign). Trends between faces are barely tested. No measured case had a halogen, a precursor or a large ligand, or was on Mo or a compound.", "That check is of clean faces. Among spectators only two values were checked, water's binding among O on Ru and CO's barrier to burning among O on Rh (with 0.44 of a layer, against the measured 0.5), and the mean absolute error was 0.18 eV (20% of the mean size) in rev-vdW-DF2, 0.33 (37%) in r²SCAN+rVV10, 0.18 (21%) in optB88-vdW and 0.27 (30%) in RPBE. These are too few for a pass.", "A lower arrangement may exist. A fragment that is no step's reactant has seldom had such a start.", "Of 161 random states and tops on covered faces, a search twice as long from another seed found one lower by over 0.1 eV for 29 (18%), by 1.12 eV at most, and only a higher one for 25. It found one for 1 of the 2 that had none.", "In 14 random cases with no spin in the narrower cells, VASP's r²SCAN+rVV10 gave the saddles' heights over their two ends within 0.008 eV of this program's on average (1.0% of their mean size), and 0.04 eV at worst."], "search": "The learned potential PET-MAD relaxed 112 starts, and then 64 changes to the lowest. The starts brought the free molecule down onto the layer or into a hole in it, or took its poses from the clean face, so a lower form may lie behind a barrier. Some were set aside, as one of the slab's atoms left its site (51 starts); a spectator rose out of contact with the slab (3 starts); it broke up (1 start). Another learned potential relaxed the lowest again. DFT relaxed 4 of the proposed structures.", "reaction": "SiH2I2(g) → SiH2I2*", "its_energy_eV": {"covered": {"rev-vdW-DF2": -0.4, "r²SCAN+rVV10": -0.41, "optB88-vdW": -0.58, "RPBE": 0.16, "range": "0.74 eV, 191% of their mean size (0.18 eV without RPBE)", "signs": "differ, but only by RPBE's"}, "clean": {"rev-vdW-DF2": -0.77, "r²SCAN+rVV10": -0.83, "optB88-vdW": -0.83, "RPBE": 0.29}}, "rise_from_the_clean_face_eV": {"rev-vdW-DF2": 0.37, "r²SCAN+rVV10": 0.42, "optB88-vdW": 0.25, "RPBE": -0.13, "range": "0.55 eV, 188% of their mean size (0.17 eV without RPBE)", "signs": "differ, but only by RPBE's"}, "in_rev-vdW-DF2": {"bonded": "it lies clear of the slab", "bonded_on_the_clean_face": "I to 1 Rh", "bonds_to_the_slab_Å": "none, and the nearest contact is 3.82 Å", "own_bonds_Å": {"I1–Si2": 2.46, "Si2–H3": 1.48, "Si2–H4": 1.49, "Si2–I5": 2.46}, "bader_charge_e": 0.16, "bader_charges_e": {"I1": -0.45, "Si2": 2.28, "H3": -0.62, "H4": -0.61, "I5": -0.44}, "work_function_eV": {"the_layer_alone": 7.04, "with_it": 6.72}, "wavenumbers_cm-1": "10 15 18 24 28 55 76 307 359 474 633 732 897 2178 2203", "to_the_nearest_spectators_Å": ["H4–F(l) 2.83", "I5–F(l) 3.46", "I5–F(l) 3.48"], "structure_Å": "I1 0.00 0.00 3.28; Si2 -2.38 0.56 3.52; H3 -2.74 0.44 4.95; H4 -3.16 -0.36 2.67; I5 -2.85 2.86 2.80; F(l) -2.92 -1.43 0.06; F(l) -4.43 4.41 0.15; F(l) -0.52 1.89 0.40"}, "notes": ["SiH2I2* is bound differently on the clean face (I to 1 Rh), so the two faces' values are of unlike states."], "doubts": ["Some of these results are doubtful; see the notes after them."], "notes_on_the_results": {"doubts": ["SiH2I2*, with the layer, moves an atom of the slab by about 2.26 Å, so it doesn't simply lie on the face as that was cut.", "In rev-vdW-DF2 3 of 4 starts of SiH2I2* didn't stay as they were. The lowest of those moved an atom of the surface by 3.6 Å, 0.41 eV below the given state, which may be short-lived.", "In rev-vdW-DF2 1 of 5 starts of SiH2I2* on the clean face didn't stay as they were. The lowest of those became SiHI2* + H*, 0.65 eV below the given state, which may be short-lived.", "On PET-MAD 15 of 112 starts of SiH2I2* on the clean face broke up, so it may split as it lands. Its state is only the lowest that stayed whole.", "The layer itself may not last. In rev-vdW-DF2 a structure of it in which one of the slab's atoms left its site lay 2.40 eV lower, and was set aside."]}, "run_times": ["a search for a fragment's layers with the learned potential PET-MAD (128 atoms): 7,575 s on 16 vCPUs (AMD EPYC).", "anneals by molecular dynamics, and relaxations with a learned potential, and not DFT (120 atoms): 134 s on one shared H100.", "relaxations with a learned potential, and not DFT, 2 runs (120 to 125 atoms): 4 to 8 s each on one shared H100.", "rev-vdW-DF2 relaxation of a slab in our DFT code, 9 runs (120 to 125 atoms): 109 to 795 s each on 16 vCPUs (AMD EPYC, Intel Xeon).", "rev-vdW-DF2 single point on a slab in our DFT code, with a search for lower electronic states, 6 runs (120 to 125 atoms): 45 to 1,137 s each on 16 vCPUs (AMD EPYC, Intel Xeon).", "a search for a fragment's poses with the learned potential PET-MAD (101 atoms): 701 s on 16 vCPUs (AMD EPYC).", "a search for a fragment's poses among spectators with the learned potential PET-MAD (125 atoms): 2,011 s on 16 vCPUs (Intel Xeon).", "r²SCAN+rVV10 single point on a slab in our DFT code, with a search for lower electronic states, 3 runs (120 to 125 atoms): 250 to 564 s each on 16 vCPUs (Intel Xeon).", "optB88-vdW single point on a slab in our DFT code, with a search for lower electronic states, 3 runs (120 to 125 atoms): 108 to 140 s each on 16 vCPUs (Intel Xeon).", "RPBE single point on a slab in our DFT code, with a search for lower electronic states, 3 runs (120 to 125 atoms): 58 to 95 s each on 16 vCPUs (AMD EPYC, Intel Xeon).", "rev-vdW-DF2 force constants of an adsorbate by finite differences in our DFT code (125 atoms): 573 s on 16 vCPUs (AMD EPYC)."]}